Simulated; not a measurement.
{"formula": "Sr2Ni2ZrS5", "space_group": "C2/m", "property": "electric field gradients and quadrupole couplings", "method": {"name": "r²SCAN", "program": "our DFT code", "known_error": "In our tests on 74 crystals, none a known magnet or with a U, 83 quadrupole couplings lay typically 10% from the measured ones, but small ones can be far off, and in four salts with nearly degenerate d orbitals Fe's Mössbauer splittings were mostly 1.6 to 3 times too large."}, "notes": ["The gradients are for atoms at rest. Vzz is the tensor's principal value of largest size. A coupling is the size of eQVzz/h, for the isotope's tabulated quadrupole moment Q (Stone, IAEA, INDC(NDS)-0833, 2021). A site's number counts its element's sites in the structure's order.", "The gradient at Ni is less sure than the known error says. In our repeats of gradients over 0.3 × 10²¹ V/m² that passed our other checks, our DFT code's and VASP's sizes differed by over a quarter at 17 of 48 sites of Ni and 12 of 44 of Ir, against 4% of all others.", "The gradients are those of the magnetic state, whose order, uneven filling of the orbitals or slight distortion can give a site a gradient or an asymmetry that the structure's symmetry forbids. Where it makes a site's atoms differ, the largest is given. An NQR line leaves out the hyperfine field of that order, which would split it.", "The remaining notes are on the crystal's structure and ground state.", "Without a U, r²SCAN can turn an insulating sulfide or selenide with moments into a metal, as r²SCAN did GaV₄S₈ in our tests, though most such metals had no gap in HSE06 either.", "r²SCAN can give a metal moments that are too large, or that the real one lacks, and can choose the wrong order."], "caution": "Some of these results are doubtful; see the notes after them.", "values": {"sites": {"Sr": {"Vzz_1e21_V_per_m2": 3.38, "asymmetry": 0.44, "isotope": "87Sr", "quadrupole_coupling_size_MHz": 24.9, "highest_NQR_line_MHz": 4.09}, "Ni": {"Vzz_1e21_V_per_m2": 8.28, "asymmetry": 0.29, "isotope": "61Ni", "quadrupole_coupling_size_MHz": 32.4, "highest_NQR_line_MHz": 16.4}, "Zr": {"Vzz_1e21_V_per_m2": -5.91, "asymmetry": 0.84, "isotope": "91Zr", "quadrupole_coupling_size_MHz": 25.1, "highest_NQR_line_MHz": 6.83}, "S1": {"Vzz_1e21_V_per_m2": 11.0, "asymmetry": 0.06, "Vzz_axis": "towards a neighbouring Ni", "isotope": "33S", "quadrupole_coupling_size_MHz": 18.5, "highest_NQR_line_MHz": 9.26}, "S2": {"Vzz_1e21_V_per_m2": 4.32, "asymmetry": 0.24, "Vzz_axis": "along b", "isotope": "33S", "quadrupole_coupling_size_MHz": 7.26, "highest_NQR_line_MHz": 3.66}, "S3": {"Vzz_1e21_V_per_m2": 1.2, "asymmetry": 0.56, "Vzz_axis": "towards a neighbouring Ni", "isotope": "33S", "quadrupole_coupling_size_MHz": 2.01, "highest_NQR_line_MHz": 1.06}}}, "structure": {"cell": {"a": 13.049, "b": 3.845, "c": 8.736, "beta": 114.27}, "sites": [["Sr", "4i", 0.1762, 0, 0.6956], ["Ni", "4i", 0.448, 0, 0.7198], ["Zr", "2a", 0, 0, 0], ["S", "2d", 0, 0.5, 0.5], ["S", "4i", 0.1497, 0, 0.3096], ["S", "4i", 0.3838, 0, 0.0623]], "relaxed_in": "r²SCAN", "starting_structure": "a calculated one, made by putting other elements into a structure from the Materials Project or the Crystallography Open Database and relaxing it with the learned potential PET-OMat"}, "ground_state": {"method": "r²SCAN", "program": "our DFT code", "energy_above_hull_meV_per_atom": 48, "magnetic_order": "antiferromagnetic"}, "notes_on_the_results": {"notes": ["By Löwdin's projections, S1's p orbital along the axis of Vzz holds 1.47 electrons, and the two across it 1.67 each on average; S2's p orbital along the axis of Vzz holds 1.55 electrons, and the two across it 1.61 each on average; S3's p orbital along the axis of Vzz holds 1.58 electrons, and the two across it 1.58 each on average. These counts move charge from anions to cations, so they compare only between sites with like neighbours, and to about 0.03 electron. In our tests such counts followed large changes of a gradient, but not always those of about 10%.", "At Sr, Ni and Zr, a coarser mesh of k-points may change the gradient by up to a quarter, or by 0.04 × 10²¹ V/m² where it is small.", "Where the asymmetry is near 1, Vzz's sign and axis say little.", "The remaining notes are on the crystal's structure and ground state.", "Against the structure on which the magnetic orders were first compared, the lowest one's relaxation strains the crystal by up to 1.4% and shifts atoms by up to 0.04 Å."]}, "run_times": {"this_property": ["Our DFT code, r²SCAN single point with electric field gradients, 2 runs (20 atoms, spin-polarised): 52 s (216 k-points) and 94 s (480 k-points) on 16 vCPUs (AMD EPYC).", "Our DFT code, r²SCAN single point (20 atoms, 324 k-points, spin-polarised): 79 s on 16 vCPUs (AMD EPYC).", "Together these used 60 vCPU-minutes."]}}